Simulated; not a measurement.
{"formula": "Ti9GaAl2", "space_group": "P4/mmm", "property": "a calculation that gave no result", "of": {"calculation": "magnetocrystalline anisotropy", "settings": {"functional": "r2SCAN", "self-consistent": false}}, "method": {"name": "magnetocrystalline anisotropy, for the crystal as relaxed in r²SCAN", "program": "dft"}, "caution": "The crystal's structure or ground state is in some doubt; see the notes after the results.", "structure": {"cell": {"a": 4.039, "c": 12.081}, "sites": [["Ti", "1a", 0, 0, 0], ["Ti", "2e", 0, 0.5, 0.5], ["Ti", "2g", 0, 0, 0.3316], ["Ti", "4i", 0, 0.5, 0.1652], ["Ga", "1c", 0.5, 0.5, 0], ["Al", "2h", 0.5, 0.5, 0.3328]], "relaxed_in": "r²SCAN", "starting_structure": "a calculated one from the Alexandria database"}, "ground_state": {"method": "r²SCAN", "program": "dft", "energy_above_hull_meV_per_atom": 24, "magnetic_order": "antiferromagnetic", "kind_of_order_is_decided_in_this_method": false}, "notes_on_the_results": {"notes": ["The anisotropy is not settled, since the spins' response to spin–orbit coupling could not be solved.", "The remaining notes are on the crystal's structure and ground state.", "The magnetic order is undecided, since the lowest states are too close to rank with confidence. DFT often gives a metal weak moments that the real one lacks, so this one's may not be real."]}, "run_times": {"this_calculation": ["r²SCAN single point with force-theorem magnetic anisotropy, stopped by an error (12 atoms, 243 k-points, spin-polarised): 1.8 min on 16 vCPUs (AMD EPYC)."]}}